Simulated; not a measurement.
{"formula": "MgZnNi4O8", "space_group": "C2/m", "property": "band gap", "method": {"name": "HSE06, without phonons or spin–orbit coupling", "program": "dft", "known_error": "In our tests on 44 magnetic insulators of 3d metals, HSE06 missed the measured gap, mostly an edge of absorption, by 0.7 eV on average, and was usually too wide."}, "notes": ["Whether the gap is direct is judged in the zone of the magnetic cell, which is twice as large as the crystal's primitive cell and folds its bands.", "The remaining notes are on the crystal's structure and ground state.", "r²SCAN+U can choose the wrong magnetic order, or give one to a crystal that really has none."], "values": {"band_gap_eV": 1.91, "gap_type": "indirect", "least_direct_gap_eV": 2.04, "sizes_of_the_largest_moments_within_atomic_spheres_μB": {"Ni": 1.72}}, "structure": {"cell": {"a": 10.135, "b": 5.729, "c": 5.957, "beta": 125.31}, "sites": [["Mg", "2a", 0, 0, 0], ["Zn", "2b", 0, 0.5, 0], ["Ni", "2c", 0, 0, 0.5], ["Ni", "2d", 0, 0.5, 0.5], ["Ni", "4f", 0.25, 0.25, 0.5], ["O", "4i", 0.247, 0, 0.702], ["O", "4i", 0.2517, 0, 0.2954], ["O", "8j", 0.0242, 0.2489, 0.2744]], "relaxed_in": "r²SCAN+U (U = 2.4 eV on Ni)", "starting_structure": "a calculated one from the Materials Project"}, "ground_state": {"method": "r²SCAN+U", "program": "dft", "energy_above_hull_meV_per_atom": 41, "band_gap_eV": 0.69, "magnetic_order": "antiferromagnetic"}, "run_times": {"this_property": ["HSE06 single point with band energies (28 atoms, 24 k-points, bands at 4 k-points, spin-polarised): 87 s on 16 vCPUs (AMD EPYC)."]}}